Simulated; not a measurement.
{"formula": "Cs2YPuSe4", "space_group": "P2/m", "property": "refractive index and optical absorption", "method": {"name": "r²SCAN+rVV10 by independent particles, moved to HSE06's gap, without excitons, local fields, phonons or spin–orbit coupling", "program": "dft", "known_error": "We have no test on magnets, and in our tests on 54 other crystals with direct gaps over 1.2 eV, it missed the refractive index measured below the gap by 3% on average."}, "notes": ["Spin–orbit coupling, which is left out, splits a partly filled f shell, and may change the gap and this spectrum markedly.", "The onsets share the error of HSE06's gap. We have no test on such magnets, and in our tests on four magnetic dioxides of actinides HSE06 missed the measured gap by 0.3 eV on average.", "Coordinates of k are in the reciprocal axes of the conventional cell.", "The remaining notes are on the crystal's structure and ground state.", "A partly filled 5f shell has several states in r²SCAN, and a calculation can end in one that is up to 0.1 eV per atom above the lowest, with another gap and another ranking of the magnetic orders.", "r²SCAN puts the filled 5f levels of plutonium too high and the empty ones too low, so the real gap may be much wider than r²SCAN's.", "r²SCAN+rVV10 can choose the wrong magnetic order, or give one to a crystal that really has none."], "caution": "Some of these results are doubtful; see the notes after them.", "values": {"refractive_index_at_long_wavelengths": 2.26, "electronic_permittivity": 5.12, "refractive_index_at_589_nm": 2.48, "refractive_index_at_589_nm_by_polarisation": {"nearly perpendicular to the ab plane": 2.3, "at 4° from a": 2.55, "along b": 2.57}, "birefringence_at_long_wavelengths": 0.137, "birefringence_at_589_nm": 0.273, "abbe_number": null, "onset_of_direct_absorption_at_1_per_μm_eV": 2.1, "onset_above_band_gap_eV": 0.24, "onset_of_direct_absorption_at_10_per_μm_eV": 3.41, "direct_absorption_at_589_nm_per_μm": 1.1, "efficiency_of_an_ideal_solar_cell_0.5_μm_thick_by_direct_absorption_percent": 17.4}, "structure": {"cell": {"a": 7.383, "b": 4.289, "c": 8.656, "beta": 106.56}, "sites": [["Cs", "1a", 0, 0, 0], ["Cs", "1e", 0.5, 0.5, 0], ["Y", "1f", 0, 0.5, 0.5], ["Pu", "1g", 0.5, 0, 0.5], ["Se", "2m", 0.2245, 0, 0.6871], ["Se", "2n", 0.2661, 0.5, 0.312]], "relaxed_in": "r²SCAN+rVV10", "starting_structure": "a calculated one from the Alexandria database"}, "ground_state": {"method": "r²SCAN+rVV10", "program": "dft", "energy_above_hull_meV_per_atom": 4, "magnetic_order": "ferromagnetic", "kind_of_order_is_decided_in_this_method": false}, "notes_on_the_results": {"notes": ["Every transition is moved up by 1.03 eV, which makes the least direct gap 1.86 eV, as in HSE06. That is also its band gap, to within 0.02 eV.", "The transition across r²SCAN+rVV10's least direct gap, at the zone-boundary point k = (0.5, 0.5, −0.5), is forbidden or nearly so: its Kane energy 2|p|²/m is under 0.01 eV. The first transition at that point whose mean Kane energy is 1 eV or more lies 1.93 eV higher.", "Some polarisation reaches 1 per μm at 2.06 eV, and at 2.34 eV all of them do, a spread of 0.28 eV. The first polarisation lies along b and the last perpendicular to the ab plane, 90° apart. In between, the strongest absorption falls back to 1.7 per μm, at 2.19 eV.", "Up to 9 eV, the mean ε₂, smoothed by 0.1 eV, has peaks of 5.2 at 5.1 eV and 7.4 at 7.7 eV.", "Light of 589 nm lies above the direct gap, so the index there is the real part of a complex one, which we haven't tested and which can change fast with the wavelength. The mean index rises by 0.1072 from 656 to 486 nm, for an Abbe number of 13.8, which doesn't count, since the crystal absorbs at or near those wavelengths.", "Sunlight (AM1.5G) offers 18.2 mA/cm² above the band gap of 1.85 eV, of which a film 500 nm thick on a mirror, with no reflection at its front, absorbs 12.2. With only the radiative loss of a perfect absorber with that gap, a film's efficiency would be 17.4%. That is as uncertain as the absorption near the edge.", "The shift exceeds the gap that it corrects, so the strength of the absorption near the edge is uncertain. Where that absorption is strong, the index is uncertain too, even at long wavelengths. In a magnet one shift for all transitions is crude, and those within an ion's own shell, which colour many such crystals, are missing. With Pu, spin–orbit coupling could lower the edge by anything from almost nothing to about 1.2 eV, and no value from this spectrum is corrected for that. If p, d or f levels of Pu form a band edge, spin–orbit coupling mixes them, which can brighten a weak or forbidden transition, though not one that parity forbids, and can shrink the spread between polarisations. r²SCAN+rVV10 misplaces the f levels of Pu, so the transitions from or to them are unreliable.", "The remaining notes are on the crystal's structure and ground state.", "The ground state's moments on plutonium are the spins alone, without the orbital moments that spin–orbit coupling brings. The real moments on plutonium, and their order, may be quite different, or they may vanish.", "The magnetic order is undecided, since the lowest states are too close to rank with confidence.", "The gap depends on the order: in r²SCAN+rVV10 and on the same k-points, another state, with opposed spins and no net moment, has a gap that is 0.39 eV wider."]}, "run_times": {"this_property": ["HSE06 single point with band energies, 2 runs (8 atoms, 45 k-points, bands at 7 k-points, spin-polarised): 3.5 to 7.4 min each on 16 vCPUs.", "PBEsol+U single point, 2 runs (8 atoms, 12 k-points, spin-polarised): 19 to 36 s each on 4 vCPUs (Intel Xeon).", "PBEsol+U search for the lowest filling of the orbitals (8 atoms, 12 k-points, spin-polarised, light settings): 1.9 min on 4 vCPUs (Intel Xeon).", "r²SCAN+rVV10 single point with independent-particle optics, 2 runs (8 atoms, 144 k-points, spin-polarised): 84 s (1 k-point for the optics, 31 empty bands) and 12 min (63 empty bands, k·p interpolation between the k-points) on 16 vCPUs (Intel Xeon).", "Together these used 6.6 vCPU-hours."]}}